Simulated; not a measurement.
{"formula": "La2MnIn8", "space_group": "P4/mmm", "property": "magnetic moments under pressure", "method": {"name": "r²SCAN, from cells of slightly less and more volume with the shape and atoms relaxed, at 0 K", "program": "dft", "known_error": "In our tests of r²SCAN on three strongly magnetic metals, the net moment's fall with pressure was within 12% of the measured one in two of them, but three times too small in YFe₂, and in 29 crystals whose d ln m/d ln V was 1 or more, another meta-GGA found no magnetic order in half, and typically differed by a factor of two in the rest."}, "notes": ["The remaining notes are on the crystal's structure and ground state.", "r²SCAN can give a metal moments that are too large, or that the real one lacks, and can choose the wrong order."], "values": {"log_moment_slope_with_log_volume": 0.53, "hydrostatic_bulk_modulus_GPa": 53.5}, "structure": {"cell": {"a": 4.792, "c": 12.436}, "sites": [["La", "2g", 0, 0, 0.3077], ["Mn", "1a", 0, 0, 0], ["In", "2e", 0, 0.5, 0.5], ["In", "2h", 0.5, 0.5, 0.3092], ["In", "4i", 0, 0.5, 0.122]], "relaxed_in": "r²SCAN", "starting_structure": "a guess, made by putting other elements into a known structure and scaling its cell"}, "ground_state": {"method": "r²SCAN", "program": "dft", "energy_above_hull_meV_per_atom": 0, "magnetic_order": "antiferromagnetic"}, "notes_on_the_results": {"notes": ["With 2% less and more volume (steps of 0.02 in ln V), and the shape and atoms relaxed, in the same magnetic order, the pressure changes by +1.12 and −1.02 GPa, which is a bulk modulus of 53.5 GPa. Each 1% of volume changes a by 0.36% and c by 0.28%.", "The integral of the spin density's size, which is 0.44 μB per atom, changes by −1.09% when squeezed and by +1.03% when stretched, so d ln m/d ln V is 0.53."]}, "run_times": {"this_property": ["r²SCAN relaxation in a fixed cell, 5 runs (22 atoms, 162 k-points, spin-polarised): from 21 s (1 step) to 63 s (3 steps) on 16 vCPUs, summing to 3.1 min."]}}